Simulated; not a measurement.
{"formula": "Ir2InB2", "space_group": "Fddd", "property": "Mössbauer parameters", "of": {"nucleus": "193Ir"}, "method": {"name": "r²SCAN", "program": "dft", "known_error": "These runs use's own PAW data, which differ from the ground state's."}, "notes": ["Spin–orbit coupling is left out, which can move the gradients at and beside Ir and In. In our tests it moved some heavy elements' by next to nothing, and Bi's in Bi₂Se₃ by over half."], "caution": "The crystal's structure or ground state is in some doubt; see the notes after the results.", "structure": {"origin_choice": 2, "cell": {"a": 4.983, "b": 9.49, "c": 11.716}, "sites": [["Ir", "16g", 0.125, 0.125, 0.5035], ["In", "8a", 0.125, 0.125, 0.125], ["B", "16f", 0.125, 0.4498, 0.125]], "relaxed_in": "r²SCAN", "starting_structure": "a calculated one from the Alexandria database"}, "values": {"sites": {"Ir": {"isomer_shift_mm_per_s": 0.65, "quadrupole_splitting_mm_per_s": 4.95, "Vzz_1e21_V_per_m2": 32.1, "asymmetry": 0.0, "Vzz_axis": "at 70° to its shortest bond (to B)"}}}, "ground_state": {"method": "r²SCAN", "program": "dft", "energy_above_hull_meV_per_atom": 27, "magnetic_order": "none"}, "notes_on_the_results": {"notes": ["The parameters are for atoms at rest. Velocities are for the γ ray of 73 keV. The splitting has the sign of eQVzz, for the ground level's tabulated quadrupole moment Q of +751 mb (Stone, IAEA, INDC(NDS)-0833, 2021).", "By Löwdin's projections in the DFT code, Ir's d orbitals hold 7.89 electrons, and dxy + dx²−y² − (dxz + dyz)/2 − dz² is −0.30, with z along the axis of Vzz. These counts move charge from anions to cations, so they compare only between sites with like neighbours, and to about 0.03 electron. A positive imbalance makes Vzz more positive, but uneven p orbitals, which aren't counted, often outweigh it.", "The isomer shift is against Ir metal, from the density at the nucleus by a straight line that is fitted to the measured shifts of 7 sites. So few sites make the known error itself unsure, and five of them are complex ions, which we calculated in salts of our own choice.", "The remaining notes are on the crystal's structure and ground state.", "Another structure of this formula, one from OQMD in space group I4/mmm, lies 14 meV per atom below the crystal."]}, "run_times": {"this_property": ["r²SCAN single point with electric field gradients (10 atoms, 2,916 k-points): 92 s on 4 vCPUs (Intel Xeon).", "r²SCAN single point with electric field gradients on a coarser k-mesh as a check (10 atoms, 1,372 k-points): 76 s on 4 vCPUs (Intel Xeon).", "r²SCAN single point (10 atoms, 768 k-points): 24 s on 4 vCPUs (AMD EPYC).", "Together these used 13 vCPU-minutes."]}}